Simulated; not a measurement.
{"formula": "La4RuZn", "space_group": "F-43m", "property": "relaxed structure and formation energy", "method": {"name": "r²SCAN", "program": "dft", "known_error": "On alloys and other crystals with few anions or none in our tests, it missed measured formation enthalpies by 0.05 eV per atom and volumes by 1.5% on average. Its competing phases and elements may have used any of our builds. Put on one zero, their energies agreed within 0.13 meV per atom in nine of ten, but about one magnetic run in fifty ended in another state."}, "notes": ["A learned potential took the relaxation's first steps, and DFT finished it. No distortion of lower symmetry was looked for, except any that an order of spins or orbitals brings, so the crystal may be unstable against one.", "The hull is built from a list of measured and predicted phases of these elements, in the same method. Most of those were relaxed by a learned potential and then loosely by DFT, which in a few left the potential's cell as it was.", "In our tests the cohesive energies of 22 transition metals missed by 0.4 eV per atom on average, and a compound carries its elements' errors in proportion.", "The states at the Fermi level are averaged over about 0.1 eV.", "A label such as La1 counts that element's sites, in the structure's order.", "The formation energy is relative to double hcp La, hcp Ru and hcp Zn.", "Our list of phases has no other structure of this formula, so none was compared."], "structure": {"cell": {"a": 14.014}, "sites": [["La", "16e", 0.0986, 0.0986, 0.0986], ["La", "24f", 0.3093, 0, 0], ["La", "24g", 0.5585, 0.25, 0.25], ["Ru", "16e", 0.8862, 0.8862, 0.8862], ["Zn", "16e", 0.3235, 0.3235, 0.3235]], "relaxed_in": "r²SCAN", "before_relaxation": {"source": "a calculated one from the Alexandria database", "space_group": "F-43m", "cell": {"a": 14.058}, "sites": [["La", "16e", 0.0985, 0.0985, 0.0985], ["La", "24f", 0.3094, 0, 0], ["La", "24g", 0.5581, 0.25, 0.25], ["Ru", "16e", 0.8872, 0.8872, 0.8872], ["Zn", "16e", 0.3262, 0.3262, 0.3262]]}}, "values": {"formation_energy_eV_per_atom": -0.272, "energy_above_hull_meV_per_atom": 22, "cohesive_energy_eV_per_atom": 4.19, "band_gap_eV": 0.0, "states_at_fermi_level_per_eV_per_atom": 1.0, "unenhanced_sommerfeld_coefficient_mJ_per_K2_per_mol_of_atoms": 2.37, "density_g_per_cm3": 6.97, "volume_Å3_per_atom": 28.67, "magnetic_order": "none", "dimensions_of_bonding": 3, "is_polar": false, "nearest_neighbours_Å": {"La–Ru": 2.81, "Zn–Zn": 2.91, "La–Zn": 3.5}, "neighbours": {"La1": "3 Ru at 2.99 Å, 3 Zn at 3.51 Å and 9 La (3 at 3.54, 3 at 3.72 and 3 at 3.91 Å)", "La2": "2 Zn at 3.50 Å, 10 La (2 at 3.54, 4 at 3.69 and 4 at 3.78 Å) and 2 Ru at 3.55 Å", "La3": "2 Ru at 2.81 Å (148° apart), 2 Zn at 3.60 Å and 10 La (4 at 3.69, 2 at 3.72 and 4 at 3.80 Å)", "Ru": "9 La (3 at 2.81, 3 at 2.99 and 3 at 3.55 Å)", "Zn": "3 Zn at 2.91 Å and 9 La (3 at 3.50, 3 at 3.51 and 3 at 3.60 Å) [icosahedron]"}, "lowest_mixture_of_other_formulas": [{"formula": "La4Ru", "space_group": "I4_1/amd", "share_of_atoms": 0.677, "formation_energy_eV_per_atom": -0.244, "structure_is_from": "Alexandria"}, {"formula": "LaZn2", "space_group": "Imma", "share_of_atoms": 0.219, "formation_energy_eV_per_atom": -0.4, "structure_is_from": "the Materials Project"}, {"formula": "La5Ru3Zn2", "space_group": "I2_13", "share_of_atoms": 0.104, "formation_energy_eV_per_atom": -0.392, "structure_is_by_analogy": true}], "energy_above_that_mixture_meV_per_atom": 22}, "notes_on_the_results": {"notes": ["The relaxed crystal is itself among the listed phases, one built by analogy with a form of La₄MgRu.", "No lower state came from starting with parallel or opposed spins. The first, coarse run had moments, which died in the relaxation."]}, "run_times": {"relaxation_and_ground_state": ["The learned potential PET-MAD, first guess at the structure, which DFT may not use (24 atoms): 12 s on 4 vCPUs (AMD EPYC).", "r²SCAN single point, 3 runs (24 atoms): from 34 s (4×4×4 k-mesh, light settings) to 2.2 min (16 k-points, spin-polarised) on 4 vCPUs (Intel Xeon), summing to 3.7 min.", "r²SCAN single point, 17 runs (spin-polarised, light settings): from 22 s (24 atoms, 4×4×4 k-mesh) to 6.0 min (48 atoms, 32 k-points) on 16 vCPUs, summing to 24 min.", "r²SCAN relaxation, 2 runs (24 atoms, 4×4×4 k-mesh, spin-polarised, 6 steps): 87 s to 3.0 min each on 16 vCPUs (Intel Xeon).", "r²SCAN single point with band energies (24 atoms, 4×4×4 k-mesh, bands at 32 k-points): 1.9 min on 16 vCPUs (Intel Xeon).", "Together these used 8.5 vCPU-hours."]}}